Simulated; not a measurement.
{"formula": "RbCuUTe3", "space_group": "Cmcm", "property": "Bader charges", "method": {"name": "r²SCAN+rVV10, with Bader's analysis of the density", "program": "our DFT code", "known_error": "In our tests on over 100 crystals, our DFT code's and VASP's mean charges of an element differed by 0.01 e in the median, and by about 0.3 e at most, in perchlorates, where our DFT code's match a calculation with all the electrons."}, "notes": ["Sites are numbered by element in the order of the structure's list, and are given only where an element's atoms differ by 0.05 e or more.", "A Bader charge is not an oxidation state: in a salt it's usually smaller, and in an alloy it also counts how the atoms share the space.", "Our own script averages the atoms' charges, and gives any maximum of the density on a bond between two like atoms of a non-metal or metalloid to those atoms.", "The values leave out spin–orbit coupling.", "The remaining notes are on the crystal's structure and ground state.", "A partly filled 5f shell has several states in r²SCAN, and a calculation can end in one that is up to 0.1 eV per atom above the lowest, with another gap and another ranking of the magnetic orders.", "The ground state's moments on uranium are the spins alone, without the orbital moments that spin–orbit coupling brings. The real moments on uranium, and their order, may be quite different, or they may vanish.", "With moments on an open 5f shell, the gap in r²SCAN+rVV10 was typically one to two thirds of HSE06's in our tests, both without spin–orbit coupling, which may narrow them.", "r²SCAN+rVV10 can choose the wrong magnetic order, or give one to a crystal that really has none."], "caution": "The crystal's structure or ground state is in some doubt; see the notes after the results.", "values": {"mean_charges_e": {"Rb": 0.79, "Cu": 0.16, "U": 1.77, "Te": -0.91}, "charges_of_unlike_sites_e": {"Te1": -0.87, "Te2": -0.93}, "mean_basin_volumes_Å3": {"Rb": 28.5, "Cu": 16.4, "U": 22.3, "Te": 43.4}}, "structure": {"cell": {"a": 4.335, "b": 15.924, "c": 11.436}, "sites": [["Rb", "4c", 0, 0.2558, 0.25], ["Cu", "4c", 0, 0.5346, 0.25], ["U", "4a", 0, 0, 0], ["Te", "4c", 0, 0.9376, 0.25], ["Te", "8f", 0, 0.3709, 0.5635]], "relaxed_in": "r²SCAN+rVV10", "starting_structure": "a calculated one from the Open Quantum Materials Database"}, "ground_state": {"method": "r²SCAN+rVV10", "program": "our DFT code", "energy_above_hull_meV_per_atom": 0, "magnetic_order": "antiferromagnetic"}, "notes_on_the_results": {"notes": ["The remaining notes are on the crystal's structure and ground state.", "The ground state's band edges weren't searched for again with spin–orbit coupling, so its gap with that may be too wide."]}, "run_times": {"this_property": ["Our DFT code, r²SCAN+rVV10 single point with Bader charges (24 atoms, 72 k-points, spin-polarised): 24 min on 16 vCPUs (Intel Xeon)."]}}